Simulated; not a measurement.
{"formula": "TiTa2P", "space_group": "Cmcm", "property": "orbital make-up of the electronic states", "method": {"name": "r²SCAN, with Löwdin's projections of the states", "program": "our DFT code", "known_error": "In our tests on 61 crystals, our DFT code and VASP agreed within 0.05 eV on a centre and 1 point on a share nine times in ten, but another choice of orbitals often changes a share by 10 to 60% of itself, and typically moves a centre by 0.1 eV, or by 0.3 for an early metal's d and 0.7 for a metal's p."}, "notes": ["Our DFT code projects the states on free atoms' orbitals, made orthogonal by Löwdin's method, and our own script averages over energy, so counts and shares are approximate.", "A shell's centre is the mean energy of the middle 80% of its filled states, over all its element's atoms, and its marks are the means around their 10% and 90% points. Its count includes its share of the bonds, so a formally empty shell has one too.", "Energies are from the Fermi level, and states are counted down to −17 eV. A shell may have gaps between its marks, so its centre is a mean and needn't be a level. Weight in a distant band can pull a mark far out, and the centre too.", "Densities of states are of both spins, and are converged to about 5%, except beside narrow peaks and in dips. Those at the Fermi level are averaged over about 0.1 eV, so beside a steep edge they take in its tail.", "The rest of the states lies in shells that aren't named, such as most elements' outer s, or in no orbital, as between the atoms. Most metals' empty p shells aren't projected on, so their neighbours' counts and shares take in part of that weight.", "These states are calculated without spin–orbit coupling, which would split Ta 5d."], "values": {"filled_shells": {"Ti 3d": {"electrons_per_atom": 2.9, "centre_eV": -1.59, "lower_mark_eV": -4.4, "upper_mark_eV": -0.4}, "Ta 5d": {"electrons_per_atom": 4.2, "centre_eV": -2.36, "lower_mark_eV": -6.2, "upper_mark_eV": -0.6}, "P 3p": {"electrons_per_atom": 3.6, "centre_eV": -5.04, "lower_mark_eV": -6.7, "upper_mark_eV": -2.2}}, "states_at_the_fermi_level_per_eV_per_atom": 0.48, "mean_states_per_eV_per_atom_in_ranges_from_the_fermi_level": {"−1.5 to 0 eV": 0.84, "−0.3 to 0 eV": 0.49, "0 to 0.3 eV": 0.42, "0 to 1.5 eV": 0.58}, "shares_at_the_fermi_level_percent": {"Ta 5d": 54, "Ti 3d": 37, "P 3p": 2, "the rest": 7}, "states_at_the_fermi_level_per_eV_per_atom_of_its_element": {"Ti 3d": 0.71, "Ta 5d": 0.51, "P 3p": 0.039}}, "structure": {"cell": {"a": 3.412, "b": 9.615, "c": 7.901}, "sites": [["Ti", "4c", 0, 0.0437, 0.25], ["Ta", "8f", 0, 0.3572, 0.0541], ["P", "4c", 0, 0.7516, 0.25]], "relaxed_in": "r²SCAN", "starting_structure": "a calculated one from the Alexandria database"}, "ground_state": {"method": "r²SCAN", "program": "our DFT code", "energy_above_hull_meV_per_atom": 44, "magnetic_order": "none"}, "notes_on_the_results": {"notes": ["Within 1.5 eV of the Fermi level the density of states, per eV and atom and averaged over about 0.1 eV, is highest (1.33) at −0.80 eV. It stays above half of that from −2.98 to −0.58 eV, which reaches beyond those 1.5 eV. Within 1.5 eV of the Fermi level it is lowest (0.38) at +0.25 eV."]}, "run_times": {"this_property": ["Our DFT code, r²SCAN single point with density of states (8 atoms, 605 k-points, 3,600-point k-mesh for the density of states): 27 s on 16 vCPUs (AMD EPYC)."]}}